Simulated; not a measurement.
{"formula": "Sc6MnRh5", "space_group": "Immm", "property": "magnetocrystalline anisotropy and orbital moments", "method": {"name": "r²SCAN with spin–orbit coupling, in the projected form, by second variation, summed by tetrahedra", "program": "dft", "known_error": "On 20 ferromagnetic metals in our tests, given their measured structures and orders, it had the measured easy direction for 16 and the anisotropy constant within a factor of two for 10, but another order can reverse its sign. r²SCAN has no unique form for spins that can tilt. On 60 random magnets with small cells, in the DFT code but with smearing, older PAW data and coarser k-meshes, the spin–orbit part in its multicollinear form, which we trust less, differed from the projected form's by a median of 21%, and had the other sign for 6. In the projected form, second variation came within 10% of self-consistent runs for 56 of the 58 of those that had both."}, "notes": ["The anisotropy field is 2K/M, the magnetic hardness is √(K/μ₀M²), and the bound on the energy product is for a coercivity as large as that field.", "The anisotropy is for 0 K, and includes the dipolar energy. We haven't tested the orbital moments against measurements.", "An element's sites are numbered as they come in the structure.", "The remaining notes are on the crystal's structure and ground state.", "r²SCAN can give a metal moments that are too large, or that the real one lacks, and can choose the wrong order."], "caution": "The crystal's structure or ground state is in some doubt; see the notes after the results.", "structure": {"cell": {"a": 4.565, "b": 6.513, "c": 13.716}, "sites": [["Sc", "4g", 0, 0.2606, 0], ["Sc", "8l", 0, 0.2446, 0.3295], ["Mn", "2b", 0, 0.5, 0.5], ["Rh", "2c", 0.5, 0.5, 0], ["Rh", "4i", 0, 0, 0.1614], ["Rh", "4j", 0.5, 0, 0.3321]], "relaxed_in": "r²SCAN", "starting_structure": "a calculated one from the Alexandria database"}, "values": {"anisotropy_constant_MJ_per_m3": 0.043, "anisotropy_energy_meV_per_magnetic_atom": 0.054, "easy_axis": "a", "hard_axis": "b", "direction_is_clear_of_the_k_point_error": true, "anisotropy_field_T": 0.46, "magnetic_hardness_parameter": 0.99, "bound_on_the_energy_product_kJ_per_m3": 11, "spin_magnetisation_T": 0.23, "orbital_moments_μB": {"spins along a": {"Sc1": -0.003, "Sc2": -0.002, "Mn": 0.012, "Rh1": 0.015, "Rh2": 0.009, "Rh3": 0.004}, "spins along c": {"Sc1": -0.003, "Sc2": -0.002, "Mn": 0.011, "Rh1": 0.015, "Rh2": 0.01, "Rh3": 0.004}}}, "ground_state": {"method": "r²SCAN", "program": "dft", "energy_above_hull_meV_per_atom": 31, "magnetic_order": "ferromagnetic", "kind_of_order_is_decided_in_this_method": false}, "notes_on_the_results": {"notes": ["Spin–orbit coupling is added to the collinear state by second variation. In r²SCAN the spin moments within atomic spheres are Sc1 −0.06, Sc2 −0.05, Mn 3.99, Rh1 0.20, Rh2 0.17, Rh3 0.10 μB.", "The easiest direction is a. Spins along c cost 0.054 meV per magnetic atom more, and along b, the hardest, 0.143. The barrier between the first two is K = 0.043 MJ/m³, to within about 0.014 from the k-points and how they are summed.", "In meV per magnetic atom, the energy along c less that along a is made of +0.0360 from spin–orbit coupling in second variation with smearing, −0.0003 from removing the smearing and +0.0187 from the dipolar fields between the atoms (without a sample's shape). Half the change in each element's spin–orbit energy is Sc −0.0095, Mn +0.0055, Rh +0.0369. That splits what two elements cause together equally between them, and would add up to the first part if second order were exact.", "Orbital moments are means over a site's atoms, projected on orthogonalised (Löwdin) atomic orbitals, in second variation, and positive where parallel to the atom's spin.", "The dipolar part is summed over the spin density of the run without spin–orbit coupling. It leaves out each atom's field on itself, taking an atom to be all the points that lie nearest to it. With touching spheres as the atoms, it would be +0.0185 meV per magnetic atom, in place of +0.0187.", "In its projected form, r²SCAN sees the spin density only along the direction that is being tested, so a tilt of the spins away from that direction has no exchange field.", "The finest k-mesh has 1,944 points. The directions' energies are summed on it by tetrahedra, which have no smearing but converge more slowly with the k-mesh. The density, the spin and orbital moments and the elements' shares have a Gaussian smearing of 0.1 eV. The PAW data and the cutoff, of 528 eV, are the defaults of the DFT code.", "The remaining notes are on the crystal's structure and ground state.", "The magnetic order is undecided, since the lowest states are too close to rank with confidence."]}, "run_times": {"this_property": ["r²SCAN single point (12 atoms, 243 k-points, spin-polarised): 24 s on 8 vCPUs (Intel Xeon).", "NumPy and SciPy, dipolar sum over the spin density: 4 s on 8 vCPUs (Intel Xeon).", "r²SCAN single point with force-theorem magnetic anisotropy, continued from the converged state (12 atoms, 243 k-points, 1,944-point k-mesh for the non-self-consistent bands, spin-polarised): 4.3 min on 8 vCPUs (Intel Xeon).", "Together these used 38 vCPU-minutes."]}}